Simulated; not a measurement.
{"material": "amorphous SiO₂/largely crystalline HfO₂ with an oxide layer of 75% Gd and 25% Ge", "family": "dipole layers between amorphous silica and largely crystalline hafnia", "design": {"dopant": "Ge", "codopant": "Gd", "share": 75}, "added_cations_1e14_per_cm2": {"Gd": 5.44, "Ge": 1.81}, "method": "Learned potentials made this structure. NEP89 quenched the two films, and PET-MAD relaxed them, and then, with every mass set to 25 u, melted the middle of the stack at 5000 K, held it at 3200 K for 4.5 ps, cooled it to 1400 K in 9 ps and then to 100 K, and relaxed it. r²SCAN in VASP at 420 eV (PAW, Γ point, dipole correction) then relaxed it for up to 12 steps, towards 0.12 eV/Å. Atoms tagged 0 stayed where the potentials put them, and those tagged 2 moved as one body. A threshold shift is the vacuum step of a blank, which is the same stack with a layer of HfO₂, less this stack's. The learned potential is poor for open 4f shells, so it melted Y in place of Gd, and only the DFT relaxation tells the two apart. There Gd is trivalent, with its 4f electrons held in the core, so their levels are left out of the gap. Our DFT code has no PAW file of Eu, Gd or Yb with 4f in the core, so VASP calculated these cells. The undoped ones are our DFT code's.", "check_against_measurements": "This method missed its check: for six elements, differences between mean shifts were 0.32 V off, where 0.25 was allowed and predicting no change gives 0.44. That supports a large change's direction, and not its size. The other quantities are unchecked. Measured with Gd alone, in other stacks: about −0.35 V from a cap of unknown dose, though +0.11 V without the gate's silicon overlayer (Caraveo-Frescas et al., Applied Physics Letters, 2012). No measured shift was compared for Ge.", "limits": "There is no silicon channel, gate metal or fixed charge, and the layer was put at the interface by hand. The potentials have no explicit long-range electrostatics. PET-MAD's energies favour large dipoles more than r²SCAN's do, so it probably exaggerates differences between layers. The slab's free faces can set its gap. The melt's height is fixed by an assumed volume for each oxide, which the added thickness mostly repeats.", "note": "This is one small glass. Its step scatters from glass to glass by 0.6 to 1.2 V, depending on the layer, so only the mean of many is a prediction. A state's shares are of its weight inside VASP's PAW spheres, and another division would give other shares.", "zero_of_the_shifts": "The blank only adds HfO₂ to HfO₂, which should shift nothing, yet its vacuum step lies 0.26 ± 0.05 V from that of the stack with no layer, for an unknown cause. So the zero of these shifts is unsure by about that much, and those from the blank were mostly more negative than the measured ones.", "threshold_shift_of_all_cells_V": {"mean": -0.382, "standard_error": 0.074, "cells": 127, "mean_from_the_stack_with_no_layer": -0.122}, "r2SCAN": {"vacuum_step_hafnia_less_silica_eV": -1.485, "slab_gap_eV": 3.651, "highest_filled_state_shares": {"O": 0.89, "Si": 0.0, "Hf": 0.0, "Gd": 0.08, "Ge": 0.03}, "lowest_empty_state_shares": {"O": 0.15, "Si": 0.0, "Hf": 0.85, "Gd": 0.0, "Ge": 0.0}, "threshold_shift_V": 0.219, "largest_force_left_eV_per_angstrom": 0.165, "dopants": {"Gd": {"effective_coordination_number": 5.1, "oxygen_bond_angstrom": 2.294, "share_of_its_oxygens_on_Si": 0.48, "share_of_its_oxygens_on_Hf": 0.38}, "Ge": {"effective_coordination_number": 3.97, "oxygen_bond_angstrom": 1.75, "share_of_its_oxygens_on_Si": 0.25, "share_of_its_oxygens_on_Hf": 0.38}}, "Si_O_Si_bridges": 41, "oxygens_on_one_Si": 13, "O_O_bonds": 0}, "structure_from_the_learned_potentials": {"cell_angstrom": [10.5, 10.5, 29.0], "elements": "O O Si O O O O O O Si Si O Si Si Si O O O Si O O O Si O O O Si Si O O Si O O O Si O Si O O Si O O O O O Si O Si O Si Si O O Si Si Si O O O O O Si O O O O Si Si O O O O Hf O O Hf Hf O O Hf O O O Hf O O O O O O O O O Hf O O O Hf Hf O O Hf O Hf O O Hf O Hf O Hf O O O Hf O Hf Hf O O O O O Hf Hf O Hf Hf Hf Hf O O O O O O Hf O O O O Hf O O Gd O O O O O O O O Gd O Gd Gd O Ge Gd O Ge O Gd O", "tags": "011110111000001011111011111000010110111000100010011000110110111011010101211221211111222112112222112221111222212121111222221121121111112211222222111111111111111111111", "positions_angstrom": [[4.499, 5.243, 7.958], [2.204, 2.762, 9.404], [5.468, 4.818, 14.683], [7.846, 9.564, 14.574], [3.753, 1.216, 15.345], [5.368, 9.921, 7.787], [7.626, 7.04, 13.511], [9.449, 3.194, 12.584], [0.348, 5.795, 14.359], [0.792, 3.009, 8.608], [7.914, 2.068, 6.334], [8.447, 5.785, 8.467], [2.76, 0.124, 5.593], [0.438, 2.083, 5.823], [8.877, 6.276, 9.937], [2.792, 8.955, 5.18], [3.417, 9.327, 11.98], [0.942, 9.426, 10.886], [0.976, 7.116, 13.72], [7.601, 6.801, 10.787], [9.0, 8.689, 11.902], [0.823, 3.657, 5.438], [2.465, 10.01, 10.846], [5.996, 1.056, 9.788], [9.964, 7.484, 9.8], [9.581, 5.129, 10.807], [2.358, 2.624, 11.008], [3.788, 9.513, 7.981], [1.086, 4.467, 7.889], [6.609, 2.054, 5.328], [2.963, 7.455, 6.011], [4.706, 7.471, 9.664], [4.731, 3.863, 5.703], [6.365, 2.888, 11.63], [4.8, 5.99, 9.363], [4.02, 1.155, 5.175], [5.132, 3.902, 11.716], [4.681, 3.671, 15.525], [4.728, 9.34, 14.129], [8.201, 5.135, 7.01], [9.337, 1.757, 5.58], [6.716, 5.608, 6.441], [1.246, 3.641, 11.647], [8.079, 3.522, 7.038], [2.84, 0.066, 7.212], [6.01, 0.874, 8.203], [6.172, 8.614, 11.967], [5.057, 2.26, 5.861], [9.622, 5.495, 6.24], [10.148, 3.696, 11.226], [6.519, 1.293, 11.311], [3.342, 8.028, 7.488], [1.396, 0.926, 5.133], [5.08, 5.308, 6.428], [3.585, 2.611, 16.108], [7.583, 7.792, 12.106], [7.493, 1.018, 7.524], [2.232, 1.044, 11.333], [5.18, 4.717, 13.111], [1.676, 6.366, 6.028], [5.178, 4.889, 10.437], [4.945, 9.498, 12.528], [10.126, 2.905, 9.747], [4.261, 6.503, 5.63], [3.256, 9.827, 9.484], [0.279, 8.606, 14.163], [0.707, 5.04, 6.377], [10.411, 8.209, 11.188], [0.707, 1.94, 7.405], [3.749, 3.103, 11.634], [5.08, 1.998, 7.474], [6.67, 2.408, 17.038], [9.157, 4.634, 22.328], [5.669, 10.132, 20.222], [2.145, 3.368, 16.19], [3.906, 2.047, 23.433], [7.406, 2.048, 23.435], [5.708, 2.144, 19.66], [5.655, 5.996, 23.808], [2.106, 8.956, 18.408], [2.127, 10.219, 20.147], [9.115, 7.401, 19.965], [7.337, 7.481, 18.114], [9.177, 8.778, 18.486], [0.402, 8.77, 22.052], [9.158, 3.192, 23.857], [3.905, 8.77, 22.049], [0.456, 7.713, 18.267], [7.422, 10.095, 18.239], [3.91, 6.048, 21.85], [5.693, 4.845, 20.15], [3.87, 7.626, 18.033], [7.4, 8.768, 22.05], [9.15, 9.882, 22.335], [7.404, 6.05, 21.85], [9.151, 0.748, 23.808], [2.144, 4.91, 20.154], [0.466, 6.349, 19.749], [5.653, 9.886, 22.338], [7.41, 3.519, 22.042], [2.155, 3.189, 23.851], [0.388, 1.042, 19.692], [8.887, 2.181, 19.532], [5.616, 3.692, 18.399], [9.204, 4.89, 20.125], [0.406, 6.05, 21.848], [5.658, 4.636, 22.326], [5.654, 0.751, 23.814], [0.402, 7.293, 23.438], [9.138, 10.175, 20.216], [3.904, 7.294, 23.438], [3.989, 10.154, 18.309], [9.15, 8.438, 23.862], [5.631, 7.377, 19.952], [9.36, 3.77, 18.357], [10.168, 0.323, 15.346], [7.395, 6.201, 19.708], [0.404, 2.046, 23.432], [2.153, 5.994, 23.804], [3.908, 3.518, 22.04], [2.154, 0.747, 23.805], [0.402, 0.799, 21.849], [9.116, 8.181, 16.472], [7.396, 0.863, 19.774], [7.4, 7.294, 23.439], [5.763, 8.866, 16.42], [2.125, 3.686, 18.441], [2.153, 9.881, 22.333], [5.652, 8.824, 18.482], [3.882, 6.316, 19.711], [7.996, 0.819, 11.56], [0.458, 2.482, 18.243], [2.292, 2.213, 19.843], [0.302, 10.182, 18.279], [3.912, 0.799, 21.851], [2.154, 8.437, 23.861], [3.921, 0.995, 19.726], [0.49, 4.999, 18.177], [7.401, 0.8, 21.852], [0.406, 3.519, 22.038], [5.651, 8.44, 23.867], [2.158, 4.633, 22.326], [9.154, 5.996, 23.806], [5.656, 3.194, 23.853], [1.846, 0.037, 14.668], [2.227, 9.248, 16.415], [5.446, 0.556, 12.346], [5.214, 6.258, 15.319], [9.268, 3.49, 16.224], [0.927, 1.761, 13.803], [7.052, 4.61, 15.09], [7.518, 1.826, 14.529], [7.421, 4.702, 18.2], [9.228, 1.121, 13.247], [3.894, 2.42, 17.748], [6.016, 0.237, 15.258], [3.789, 7.882, 15.68], [3.929, 4.873, 18.242], [9.479, 9.27, 15.189], [7.222, 7.311, 15.581], [2.223, 7.46, 19.982], [7.64, 3.071, 15.724], [2.506, 7.33, 14.101], [0.47, 3.699, 14.61], [0.702, 7.146, 12.108]]}, "structure_after_r2SCAN": {"cell_angstrom": [10.5, 10.5, 29.0], "elements": "O O Si O O O O O O Si Si O Si Si Si O O O Si O O O Si O O O Si Si O O Si O O O Si O Si O O Si O O O O O Si O Si O Si Si O O Si Si Si O O O O O Si O O O O Si Si O O O O Hf O O Hf Hf O O Hf O O O Hf O O O O O O O O O Hf O O O Hf Hf O O Hf O Hf O O Hf O Hf O Hf O O O Hf O Hf Hf O O O O O Hf Hf O Hf Hf Hf Hf O O O O O O Hf O O O O Hf O O Gd O O O O O O O O Gd O Gd Gd O Ge Gd O Ge O Gd O", "tags": "011110111000001011111011111000010110111000100010011000110110111011010101211221211111222112112222112221111222212121111222221121121111112211222222111111111111111111111", "positions_angstrom": [[4.499, 5.243, 7.958], [2.249, 2.829, 9.346], [5.744, 4.568, 14.639], [8.153, 9.312, 14.603], [4.021, 0.959, 15.282], [5.368, 9.921, 7.787], [7.681, 6.88, 13.408], [9.621, 3.001, 12.598], [0.685, 5.588, 14.284], [0.792, 3.009, 8.608], [7.914, 2.068, 6.334], [8.447, 5.785, 8.467], [2.76, 0.124, 5.593], [0.438, 2.083, 5.823], [8.946, 6.23, 9.925], [2.792, 8.955, 5.18], [3.522, 9.473, 12.066], [1.034, 9.377, 11.025], [1.237, 6.935, 13.627], [7.681, 6.824, 10.725], [9.141, 8.608, 11.94], [0.823, 3.657, 5.438], [2.536, 10.013, 10.866], [5.998, 1.026, 9.788], [10.085, 7.399, 9.809], [9.566, 5.051, 10.838], [2.44, 2.645, 10.936], [3.788, 9.513, 7.981], [1.086, 4.467, 7.889], [6.609, 2.054, 5.328], [2.963, 7.455, 6.011], [4.866, 7.502, 9.59], [4.731, 3.863, 5.703], [6.491, 2.89, 11.529], [4.881, 6.01, 9.335], [4.02, 1.155, 5.175], [5.236, 3.874, 11.662], [4.989, 3.384, 15.456], [4.94, 9.241, 14.129], [8.201, 5.135, 7.01], [9.337, 1.757, 5.58], [6.716, 5.608, 6.441], [1.334, 3.648, 11.626], [8.079, 3.522, 7.038], [2.84, 0.066, 7.212], [6.01, 0.874, 8.203], [6.309, 8.633, 11.944], [5.057, 2.26, 5.861], [9.622, 5.495, 6.24], [10.212, 3.641, 11.246], [6.641, 1.284, 11.263], [3.342, 8.028, 7.488], [1.396, 0.926, 5.133], [5.08, 5.308, 6.428], [3.876, 2.349, 16.041], [7.677, 7.744, 12.074], [7.493, 1.018, 7.524], [2.26, 1.064, 11.172], [5.29, 4.604, 13.103], [1.676, 6.366, 6.028], [5.231, 4.94, 10.449], [5.106, 9.525, 12.543], [10.17, 2.854, 9.772], [4.261, 6.503, 5.63], [3.276, 9.734, 9.501], [0.514, 8.388, 14.102], [0.707, 5.04, 6.377], [10.542, 8.098, 11.206], [0.707, 1.94, 7.405], [3.851, 3.068, 11.556], [5.08, 1.998, 7.474], [6.947, 2.104, 16.885], [9.481, 4.271, 22.223], [5.997, 9.77, 20.132], [2.439, 3.105, 16.129], [4.23, 1.684, 23.328], [7.73, 1.685, 23.33], [6.035, 1.779, 19.523], [5.979, 5.634, 23.703], [2.414, 8.617, 18.327], [2.462, 9.87, 20.053], [9.434, 7.026, 19.897], [7.677, 7.172, 18.077], [9.495, 8.437, 18.45], [0.726, 8.408, 21.947], [9.482, 2.829, 23.752], [4.229, 8.407, 21.944], [0.768, 7.388, 18.227], [7.722, 9.785, 18.133], [4.234, 5.685, 21.744], [6.019, 4.478, 20.062], [4.181, 7.314, 17.978], [7.724, 8.406, 21.945], [9.474, 9.52, 22.23], [7.728, 5.687, 21.744], [9.475, 0.385, 23.702], [2.458, 4.554, 20.072], [0.78, 5.996, 19.667], [5.977, 9.523, 22.233], [7.734, 3.157, 21.936], [2.479, 2.826, 23.746], [0.708, 0.708, 19.598], [9.195, 1.815, 19.406], [5.927, 3.361, 18.309], [9.517, 4.519, 20.039], [0.73, 5.688, 21.743], [5.982, 4.273, 22.221], [5.978, 0.388, 23.709], [0.726, 6.93, 23.333], [9.442, 9.818, 20.129], [4.228, 6.931, 23.333], [4.334, 9.838, 18.206], [9.474, 8.075, 23.757], [5.948, 7.008, 19.865], [9.675, 3.427, 18.269], [10.522, 0.148, 15.287], [7.715, 5.845, 19.622], [0.728, 1.684, 23.326], [2.477, 5.631, 23.699], [4.232, 3.155, 21.934], [2.478, 0.385, 23.7], [0.726, 0.436, 21.743], [9.482, 7.948, 16.448], [7.71, 0.517, 19.682], [7.724, 6.931, 23.334], [6.089, 8.532, 16.368], [2.432, 3.353, 18.367], [2.477, 9.518, 22.228], [5.963, 8.47, 18.417], [4.193, 5.977, 19.625], [8.124, 0.786, 11.41], [0.775, 2.162, 18.179], [2.618, 1.854, 19.737], [0.615, 9.853, 18.218], [4.236, 0.436, 21.745], [2.478, 8.074, 23.755], [4.243, 0.65, 19.633], [0.795, 4.664, 18.1], [7.725, 0.437, 21.746], [0.73, 3.156, 21.932], [5.975, 8.078, 23.762], [2.482, 4.27, 22.221], [9.478, 5.633, 23.701], [5.98, 2.831, 23.748], [2.206, -0.248, 14.495], [2.497, 8.943, 16.359], [5.623, 0.566, 12.362], [5.536, 5.952, 15.401], [9.552, 3.218, 16.152], [1.23, 1.499, 13.634], [7.349, 4.306, 14.9], [7.867, 1.512, 14.426], [7.732, 4.364, 18.111], [9.511, 0.794, 13.04], [4.203, 2.121, 17.667], [6.353, 0.022, 15.379], [4.094, 7.62, 15.573], [4.246, 4.544, 18.174], [9.808, 9.104, 15.206], [7.577, 7.036, 15.536], [2.536, 7.097, 19.9], [7.945, 2.79, 15.585], [2.781, 7.226, 13.915], [0.743, 3.434, 14.498], [0.86, 6.983, 12.034]]}, "run_times": ["melt and quench of 2 cells with the learned potential PET-MAD, 64 runs (165 atoms): 3,140 to 6,475 s each on 4 vCPUs (AMD EPYC, Intel Xeon).", "r²SCAN relaxation in VASP, 128 runs (165 atoms): 1,196 to 7,557 s each on 16 vCPUs (AMD EPYC, Intel Xeon).", "HSE06 single point in VASP, 4 runs (165 atoms): 1,632 to 2,377 s each on 16 vCPUs (AMD EPYC)."]}